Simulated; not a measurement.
{"formula": "Pd3AuGa4", "space_group": "R3", "property": "plasma frequency and Fermi velocity", "method": {"name": "r²SCAN", "program": "The DFT code and BoltzTraP2 26.3.1", "known_error": "In our tests on 28 metals, its plasma frequencies missed the measured ones by 13% in the median and were mostly too high, most of all in the magnets Fe and FeSn, at 1.7 and 2.6 times the measured."}, "notes": ["BoltzTraP2 interpolated the bands from 742 irreducible k-points. The sums over the Fermi surface are at 300 K, without spin–orbit coupling. The plasma frequency is Drude's, unscreened. All electrons are taken to have one mean free path λ, which isn't calculated. Correlations that make electrons heavier are left out."], "structure": {"cell": {"a": 7.001, "c": 8.603}, "sites": [["Pd", "9b", 0.0242, 0.7581, 0], ["Au", "3a", 0, 0, 0.5231], ["Ga", "3a", 0, 0, 0.2167], ["Ga", "9b", 0.1017, 0.4009, 0.4412]], "relaxed_in": "r²SCAN", "starting_structure": "a calculated one, made by putting other elements into a structure from the Materials Project or the Crystallography Open Database and relaxing it with the learned potential PET-OMat"}, "values": {"plasma_frequency_eV": 4.92, "rms_fermi_velocity_1e5_m_per_s": 9.06, "resistivity_times_mean_free_path_1e-16_ohm_m2": 19.1, "lowest_plasma_frequency_eV": 4.82, "highest_plasma_frequency_eV": 4.98, "resistivity_times_mean_free_path_along_best_axis_1e-16_ohm_m2": 18.8, "resistivity_times_mean_free_path_along_worst_axis_1e-16_ohm_m2": 19.7}, "ground_state": {"method": "r²SCAN", "program": "dft", "energy_above_hull_meV_per_atom": 17, "magnetic_order": "none"}, "notes_on_the_results": {"notes": ["The plasma frequency is 4.98 eV in the ab plane and 4.82 along c, with a root mean square of 4.92. On their own k-mesh, these sums have 0.17 states per eV and atom at the Fermi level.", "The resistivity times λ is 18.8 × 10⁻¹⁶ Ω m² in the ab plane and 19.7 along c, with a harmonic mean of 19.1."]}, "run_times": {"this_property": ["r²SCAN single point with band energies (8 atoms, 432 k-points, bands at 112 k-points): 32 s on 4 vCPUs (AMD EPYC).", "r²SCAN single point with band energies, 4 runs (8 atoms, 432 k-points): from 16 s (bands at 342 k-points) to 30 s (bands at 742 k-points) on 16 vCPUs (AMD EPYC), summing to 89 s.", "BoltzTraP2, band interpolation and Boltzmann transport, 3 runs (8 atoms, 4 bands): from 6 s (112 irreducible k-points) to 6 s (742 irreducible k-points) on 4 vCPUs (AMD EPYC), summing to 18 s.", "Together these used 27 vCPU-minutes."]}}